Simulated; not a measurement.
{"film": "amorphous In–Ga oxide (In:Ga = 1:2)", "defect": "an oxygen vacancy", "method": "Plane-wave PAW DFT in VASP 6.6.1, with the potentials In_d, Ga_d_GW, Zn, O and H, at 450 eV, in a periodic amorphous cell of about 72 metal atoms, made self-consistent at the one k-point (¼, ¼, ¼). Each run begins with a rough one in PBEsol, which in a charged cell gives a BRMIX warning, as it starts from neutral atoms. Every run is a single point at a structure that r²SCAN relaxed in our DFT code, in a cell that a learned potential had quenched. A defect's structure is a minimum from a search about one site. It needn't be the lowest there, nor its charge the stable one. The cell has one defect for about 100 O, and a uniform background cancels any charge. Its O are matched to the perfect film's by the least movement, which also names any vacant site, and a distance from the defect is from the nearest of that site and its H. r²SCAN and LAK are meta-GGAs, and HSE06 is a screened hybrid. A quadrupole coupling, as NMR sees it, is C_Q = eQV_zz/h, where V_zz is the largest principal value in size of the electric field gradient at the nucleus, with the atoms at rest and no spin. η is that tensor's asymmetry, from 0 to 1, and near 1 the sign of C_Q means little. Q is 2.85783 for ²H, −25.58 for ¹⁷O, 772 for ¹¹⁵In, 107 for ⁷¹Ga and 122 for ⁶⁷Zn, in mb (Pyykkö, Mol. Phys. 116, 1328, 2018), the last good to 8%. The cores are frozen, so their polarisation is left out. The atoms described are any H, any hydroxyl's O, the nearest metal to any H on metal and, where electrons are trapped, the nearby metal or pair of metals whose spheres gain most s electrons in r²SCAN. Beside an H, those must also match the metals that hold the electrons in our DFT code. If that leaves no O or no metal, the most changed one is added, which is that within 4 Å whose 1s level the defect moves most, up or down. In, Ga and Zn count as bonded to O within 2.65, 2.35 and 2.5 Å, and to H within 2.45, 2.2 and 2.25, and H to O within 1.3.", "film's_making": "The film is modelled by 8 cubic, periodic and stoichiometric cells of 180 atoms, with no surface and no hydrogen of their own. A learned potential cooled each from a melt, at 10 K/ps from 1,900 to 700 K, at no pressure. r²SCAN relaxed the cells to zero pressure, though a cube keeps a shear stress of about 1 GPa, and aged them: it put a vacancy (neutral, and +2) or a proton at each O, or a hydride beside each metal atom, relaxed, undid that and relaxed again, and kept any form that was over 0.04 eV lower with no O–O or metal–metal bond. A wider search can still find lower ones. A sputtered or ALD film isn't made so, and its structure may differ.", "known_errors": "Against PySCF's r²SCAN with all electrons in 11 small molecules, the gradients at In, Ga and Zn were on average 10 to 12% too small with the usual potentials, and 2 to 4% with semicore ones, which free the next s and p shells. With either they were about 4% too small at O, and 3% too large at H. In four cells of amorphous InGaZnO₄, semicore potentials raised In's by 10%, Ga's by 9% and Zn's by 4%. No value here is corrected for that. In five defects' cells with the usual potentials, a cutoff of 600 eV or four k-points moved an element's in r²SCAN by under 1% on average. No larger cell was tried, and no second code has repeated a film.", "lab_check": "Against seven measured couplings of Zn, Ga and O in crystalline oxides and hydroxides, r²SCAN's median miss was 20%, which misses our bar of 15%, LAK's 20% and HSE06's 18%. r²SCAN's were 20 to 26% too small at three Ga, 43% at the one Zn, and up to 17% too large at three O. With semicore potentials, which we tried afterwards, its median miss was 18%. We found none at In or H, or in a film.", "series": "Quadrupole couplings: oxygen vacancies in amorphous In–Ga oxide (In:Ga = 1:2)", "cell": {"name": "cell 3, site 121, from a later search", "atoms_with_no_defect": "In24 Ga48 O108", "side_Å": 12.97, "film's_density_g/cm³": 5.82}, "charge": "+2", "metals_about_the_vacant_site_in_the_perfect_film": "In2Ga2", "atoms_within_4_Å_of_the_defect_or_described_below,_by_their_numbers_in_this_cell,_xyz_in_Å": "the vacant site: 0.00 0.00 0.00; O 124: 1.53 -0.73 -0.87; In 5: 0.82 -1.57 0.90; Ga 34: -1.59 0.91 1.31; O 76: -1.02 -0.80 1.85; Ga 60: 1.29 0.91 -1.82; O 81: -0.03 1.74 1.67; In 17: -1.55 -1.20 -1.47; O 174: -2.45 0.45 -0.32; O 161: -0.23 0.05 -2.58; O 88: -0.59 -2.72 -0.26; O 144: 0.38 2.48 -1.30; O 82: 3.06 1.25 -0.73; O 100: 2.65 0.40 2.07; In 18: 0.26 3.43 0.51; Ga 66: -0.39 -0.76 3.61; O 111: 1.09 -2.05 2.92; O 73: 2.14 -3.07 0.21; In 11: 3.66 -0.84 -0.99; O 134: -3.22 -2.16 -0.07; In 2: 1.58 1.93 3.06", "nuclei": [{"nucleus": "¹⁷O of atom 76", "is": "the most changed O within 4 Å", "neighbours_(and_how_many_O_each_metal_has)": "Ga at 1.88 Å (4 O), Ga at 1.88 Å (5 O), In at 2.20 Å (5 O)", "from_the_defect_Å": 2.26, "in_the_perfect_film": "Ga at 1.85 Å (5 O), Ga at 1.89 Å (5 O), In at 2.28 Å (5 O)", "moved_from_there_Å": 0.37, "in_the_perfect_film_in_r²SCAN": {"C_Q_MHz": 3.01, "η": 0.68}, "C_Q_MHz": {"r²SCAN": 2.94, "LAK": 2.69, "HSE06": 3.13}, "η": {"r²SCAN": 0.62, "LAK": 0.68, "HSE06": 0.57}}, {"nucleus": "¹¹⁵In of atom 11", "is": "the most changed metal within 4 Å", "neighbours": "O at 2.01, 2.13, 2.14, 2.18 and 2.53 Å; nearest metal Ga at 3.06 Å", "from_the_defect_Å": 3.88, "in_the_perfect_film": "O at 2.02, 2.13, 2.13, 2.23, 2.33 and 2.43 Å; nearest metal Ga at 3.03 Å", "moved_from_there_Å": 0.44, "in_the_perfect_film_in_r²SCAN": {"C_Q_MHz": -228, "η": 0.62}, "C_Q_MHz": {"r²SCAN": -359, "LAK": -356, "HSE06": -380}, "η": {"r²SCAN": 0.32, "LAK": 0.32, "HSE06": 0.32}}], "other_atoms_within_4_Å": {"columns": "the atom (and its neighbours), its distance from the defect in Å, C_Q in MHz in the perfect film in r²SCAN, the same here in r²SCAN, LAK and HSE06, and η here in r²SCAN", "rows": ["O 124 (In2Ga, was InGa2) 1.91 2.17 5.31 4.99 5.54 0.47", "In 5 (5 O) 1.99 329 233 230 -248 0.99", "Ga 34 (4 O, was 5 O) 2.25 10.6 -23.2 -23.2 -24.1 0.67", "Ga 60 (5 O) 2.41 15.5 17.5 17.5 18.0 0.59", "O 81 (In2Ga) 2.41 6.11 5.26 -4.95 5.52 0.97", "In 17 (6 O, was 7 O) 2.45 108 -150 -148 -157 0.74", "O 174 (InGa3) 2.51 2.67 -2.19 -2.10 -2.23 0.71", "O 161 (In2Ga) 2.59 4.65 6.06 5.68 6.28 0.27", "O 88 (In3Ga) 2.80 -2.29 2.29 2.28 2.26 0.50", "O 144 (InGa2) 2.83 5.30 5.26 4.86 5.54 0.10", "O 82 (InGa3) 3.38 1.45 1.57 1.48 1.62 0.37", "O 100 (In2Ga) 3.38 3.22 -2.79 -2.58 -2.97 0.93", "In 18 (6 O, was 5 O) 3.48 -130 167 -166 -176 0.99", "Ga 66 (5 O) 3.71 -14.7 -11.7 -11.8 -12.3 0.45", "O 111 (In3Ga) 3.73 2.07 -2.04 -1.91 -2.17 0.99", "O 73 (In2Ga) 3.75 5.54 4.35 4.05 4.56 0.64", "O 134 (InGa3) 3.88 2.86 2.92 2.84 2.95 0.63", "In 2 (5 O) 3.95 171 255 253 267 0.38"]}, "run_times": ["r²SCAN ground state, with core levels and field gradients, in VASP, 2 runs (179 to 180 atoms): 336 to 1,068 s each on 16 vCPUs (AMD EPYC, Intel Xeon).", "LAK ground state, with core levels and field gradients, in VASP (179 atoms): 814 s on 16 vCPUs (Intel Xeon).", "HSE06 ground state, with core levels and field gradients, in VASP (179 atoms): 2,764 s on 16 vCPUs (Intel Xeon)."]}